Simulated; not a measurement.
{"formula": "Hf2N2S", "space_group": "P-3m1", "property": "large polarons", "method": {"name": "r²SCAN, by Fröhlich's model and Feynman's solution of it, from the band masses, the Born charges and the vibrations at Γ", "program": "dft", "known_error": "In our tests on six simple semiconductors and halides, the electrons' coupling lay within 20% of the value that follows from measurements in five (listed by Devreese, arXiv:cond-mat/0004497) and was half of it in CuCl (whose measured phonon we took from memory), and holes, edges of d or f bands and compounds of Pb, Bi or Po weren't tested."}, "notes": ["Spin–orbit coupling is left out. Where the edge is made of the p, d or f levels of Hf, it can change a mass severalfold, and the other values change with the mass.", "Masses are in electron masses, at the polar phonons' energy from each band edge, and α is the Fröhlich coupling. The model leaves out short-range forces, which can trap a carrier whatever its α.", "The remaining notes are on the crystal's structure and ground state.", "A real form can lie above another if it is made at high pressure or temperature. DFT can also misrank two forms, as r²SCAN puts rutile above anatase, and hcp Co above bcc.", "The gap in r²SCAN is typically 20 to 30% too narrow, by our tests."], "caution": "Some of these results are doubtful; see the notes after them.", "values": {"electron_frohlich_coupling": 0.866, "electron_polaron_binding_meV": 52, "electron_polaron_mass_m_e": 0.52, "hole_frohlich_coupling": 0.869, "hole_polaron_binding_meV": 52, "hole_polaron_mass_m_e": 0.53, "mean_longitudinal_polar_phonon_meV": 60}, "structure": {"cell": {"a": 3.579, "c": 6.418}, "sites": [["Hf", "2d", "1/3", "2/3", 0.2966], ["N", "2d", "1/3", "2/3", 0.6342], ["S", "1a", 0, 0, 0]], "relaxed_in": "r²SCAN", "starting_structure": "a calculated one from the Materials Project"}, "ground_state": {"method": "r²SCAN", "program": "dft", "energy_above_hull_meV_per_atom": 15, "magnetic_order": "none"}, "notes_on_the_results": {"notes": ["ε∞ is 7.92 and ε₀ is 22.7, and 1/ε∞ − 1/ε₀, as a mean over directions, is 0.0822. The longitudinal polar modes that screen most lie between 26 and 86 meV. One mean stands for them only roughly.", "Electrons, at K: the conductivity mass is 0.44, and α uses ⟨√m⟩² = 0.46. Summed over the polar modes, α is 0.87, and with a mean phonon of 59 meV the length √(ħ/2mω) is 11.9 Å. The polaron is bound by 52.0 meV, and its mass is 0.52.", "Holes, at Γ: the conductivity mass is 0.45, and α uses ⟨√m⟩² = 0.46. Summed over the polar modes, α is 0.87, and with a mean phonon of 60 meV the length √(ħ/2mω) is 11.8 Å. The polaron is bound by 52.3 meV, and its mass is 0.53.", "With so narrow a calculated gap, ε∞ and a light band's mass can be far off, and the polarons' values with them.", "The remaining notes are on the crystal's structure and ground state.", "The crystal lies 15 meV per atom above another structure of this formula, one built by analogy with a form of Zr₂N₂S, in space group P6_3/mmc."]}, "run_times": {"this_property": ["r²SCAN DFPT Γ-point phonons, permittivity and Born charges with their ground state (5 atoms, 243 k-points, 243-point k-mesh for the density and further k-points of its own for the field's response): 32 s on 4 vCPUs (AMD EPYC).", "r²SCAN single point with band energies, 2 runs (5 atoms, 196 k-points): 5 s (bands at 56 k-points) and 6 s (bands at 70 k-points) on 4 vCPUs (AMD EPYC).", "Together these used 2.9 vCPU-minutes."]}}